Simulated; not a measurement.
{"material": "amorphous Zr₁O₁.₄₅N₀.₃₆ on SiGe", "family": "amorphous insulators on silicon, germanium and other cubic channels", "design": {"channel": "SiGe", "host": "Zr", "guest": null, "share": 0.4, "nitrogen": 0.2}, "what": "one periodic stack of amorphous Zr₁O₁.₄₅N₀.₃₆ and SiGe(001), with two interfaces", "formula": "Zr42Ge44N18O73Si44", "method": "A stack is periodic, with two abrupt interfaces on SiGe(001), and has no native oxide, interlayer, hydrogen or fixed charge. The insulator has just enough extra anions to take the electrons of the faces' cut bonds. The channel is an unstrained, ordered cell of eight atoms, and not a random alloy. The insulator was melted and quenched between the faces by the learned potential PET-MAD, with every mass set to 25 u, under restraints that keep the channel whole, its back bonds free of anions, the anions apart and the film unpolarised. Then r²SCAN relaxed it for up to about eight steps at one k-point, with the channel's inner planes held, and lined up the two sides by the potentials at their atoms. The insulator's edges are medians over 6 cells of the glass alone, which PET-MAD quenched and r²SCAN relaxed. They are from PBE0 with 1/ε∞ of exact exchange, in one snapshot of PET-MAD's zero-point and 300 K vibrations. The channel's edges are HSE06's at r²SCAN's lattice, with the valence edge raised as spin–orbit coupling raises r²SCAN's. The code is our DFT code, but for the channel's lattice and spin–orbit shift and the glass's ε∞, which are VASP's.", "check_against_measurements": {"summary": "This method failed its check, against internal photoemission from one group on 12 channels and photoemission from seven groups on silicon. Between channels, a change in the insulator's conduction edge over the channel's valence edge was 0.68 eV off (root mean square), where 0.5 was allowed and predicting no change gives 0.70. A change of insulator was 0.69 eV off for electrons, against 0.64, and 0.87 for holes, against 0.92. Without silica, both were about twice as far off as predicting no change. Against internal photoemission, the conduction edges of insulators other than silica lay 0.5 eV too low on silicon, on average, and 0.5 eV too high on germanium. Barriers for holes were 0.7 eV too high on average, and Al₂O₃'s and HfO₂'s on silicon 0.9 to 2.3 eV too high. Nine of the alloy channels weren't compared, SiGe among them. The channel's gap, which the barrier for electrons subtracts, is unchecked, as are the density, the permittivity and the bonds.", "properties": {}}, "caveats": ["The potential feels no long-range field, and it sets where the ions near the interface end up, and so the interface's dipole. Melting eight pairs again in r²SCAN moved their mean barriers by up to 0.7 eV, and the standard errors leave that out.", "A stack has a gap if r²SCAN gives it over 0.3 eV at its one k-point. The others are averaged in, and the mean is unsound if they are the majority.", "By our own rule, a cell is partly crystallised if its cations' strongest Bragg peak is over half a perfect crystal's. Glassy ones have 0.15 to 0.4 of it, and some lie between.", "The hybrid's gaps of these glasses can miss those of real films by about 2 eV either way. Silica's is 9.9 eV against a measured 8.9 (Afanas'ev and Stesmans, 2000)."], "this_stack": {"electron_barrier_ev": 0.802, "hole_barrier_ev": 2.455, "r2scan_gap_at_one_k_point_ev": 1.107}, "mean_of_all_stacks": {"electron_barrier_ev": 1.095, "hole_barrier_ev": 2.163, "percent_with_a_gap": 70.0}, "partly_crystallised": false, "strongest_bragg_peak_of_the_cations": 0.322, "mean_atom_of_the_channel_faces": {"bonds_to_insulator_anions": 2.0, "bonds_to_insulator_cations": 0.062, "bonds_along_the_face": 0.0, "share_with_under_four_bonds": 0.0}, "largest_force_left_ev_angstrom": 0.185, "quench_ps": 13.8, "structure_from_learned_potential": {"lattice_angstrom": [[11.106, 0.0, 0.0], [0.0, 11.106, 0.0], [0.0, 0.0, 31.134]], "sites_fractional": [["Si", 0.9718, 0.9915, 0.4461], ["Ge", 0.2684, 0.2695, 0.4458], ["Si", 0.9946, 0.5095, 0.4427], ["Ge", 0.1944, 0.7131, 0.4451], ["Si", 0.503, 0.0098, 0.4552], ["Ge", 0.7965, 0.3032, 0.4444], ["Si", 0.4727, 0.4902, 0.4469], ["Ge", 0.7737, 0.7742, 0.4418], ["Si", 0.1196, 0.3784, 0.4017], ["Ge", 0.3881, 0.127, 0.4037], ["Si", 0.1135, 0.8813, 0.4034], ["Ge", 0.3648, 0.6246, 0.402], ["Si", 0.6199, 0.3825, 0.4049], ["Ge", 0.8777, 0.1343, 0.4007], ["Si", 0.6097, 0.8777, 0.4058], ["Ge", 0.8803, 0.6307, 0.3964], ["Si", 0.006, 0.2501, 0.3563], ["Ge", 0.2496, 0.003, 0.3598], ["Si", 0.0066, 0.7553, 0.3552], ["Ge", 0.2443, 0.4984, 0.356], ["Si", 0.5084, 0.2518, 0.3581], ["Ge", 0.7405, 0.0025, 0.3592], ["Si", 0.4989, 0.749, 0.359], ["Ge", 0.7433, 0.5028, 0.3572], ["Si", 0.1223, 0.125, 0.3121], ["Ge", 0.3778, 0.375, 0.3121], ["Si", 0.1223, 0.625, 0.3121], ["Ge", 0.3778, 0.875, 0.3121], ["Si", 0.6223, 0.125, 0.3121], ["Ge", 0.8778, 0.375, 0.3121], ["Si", 0.6223, 0.625, 0.3121], ["Ge", 0.8778, 0.875, 0.3121], ["Si", 0.0027, 0.0, 0.2675], ["Ge", 0.2472, 0.25, 0.2675], ["Si", 0.0027, 0.5, 0.2675], ["Ge", 0.2472, 0.75, 0.2675], ["Si", 0.5027, 0.0, 0.2675], ["Ge", 0.7472, 0.25, 0.2675], ["Si", 0.5027, 0.5, 0.2675], ["Ge", 0.7472, 0.75, 0.2675], ["Si", 0.1223, 0.375, 0.2229], ["Ge", 0.3778, 0.125, 0.2229], ["Si", 0.1223, 0.875, 0.2229], ["Ge", 0.3778, 0.625, 0.2229], ["Si", 0.6223, 0.375, 0.2229], ["Ge", 0.8778, 0.125, 0.2229], ["Si", 0.6223, 0.875, 0.2229], ["Ge", 0.8778, 0.625, 0.2229], ["Si", 0.0027, 0.25, 0.1784], ["Ge", 0.2472, 0.0, 0.1784], ["Si", 0.0027, 0.75, 0.1784], ["Ge", 0.2472, 0.5, 0.1784], ["Si", 0.5027, 0.25, 0.1784], ["Ge", 0.7472, 0.0, 0.1784], ["Si", 0.5027, 0.75, 0.1784], ["Ge", 0.7472, 0.5, 0.1784], ["Si", 0.1223, 0.125, 0.1338], ["Ge", 0.3778, 0.375, 0.1338], ["Si", 0.1223, 0.625, 0.1338], ["Ge", 0.3778, 0.875, 0.1338], ["Si", 0.6223, 0.125, 0.1338], ["Ge", 0.8778, 0.375, 0.1338], ["Si", 0.6223, 0.625, 0.1338], ["Ge", 0.8778, 0.875, 0.1338], ["Si", 0.0035, 0.0039, 0.0853], ["Ge", 0.2467, 0.246, 0.0865], ["Si", 0.0109, 0.4976, 0.0895], ["Ge", 0.2501, 0.7485, 0.0845], ["Si", 0.4979, 0.0039, 0.0898], ["Ge", 0.751, 0.2483, 0.0884], ["Si", 0.5033, 0.5061, 0.0886], ["Ge", 0.7458, 0.7531, 0.0869], ["Si", 0.1305, 0.3795, 0.0411], ["Ge", 0.3776, 0.1198, 0.0412], ["Si", 0.128, 0.8831, 0.0388], ["Ge", 0.3949, 0.6306, 0.0381], ["Si", 0.6263, 0.3806, 0.0468], ["Ge", 0.8816, 0.1349, 0.0385], ["Si", 0.6139, 0.8872, 0.0436], ["Ge", 0.894, 0.6303, 0.0476], ["Si", 0.984, 0.2898, 0.9948], ["Ge", 0.2738, 0.9798, 0.9861], ["Si", 0.0028, 0.7565, 0.9982], ["Ge", 0.2974, 0.4686, 0.995], ["Si", 0.5092, 0.2529, 0.0039], ["Ge", 0.7116, 0.0393, 0.9975], ["Si", 0.491, 0.7862, 0.9918], ["Ge", 0.7765, 0.493, 0.0044], ["O", 0.342, 0.7155, 0.7831], ["Zr", 0.1118, 0.6382, 0.5387], ["O", 0.0214, 0.0638, 0.4876], ["O", 0.886, 0.8223, 0.9767], ["O", 0.4552, 0.1693, 0.7249], ["O", 0.2958, 0.9476, 0.8355], ["O", 0.0371, 0.4686, 0.8986], ["O", 0.283, 0.5105, 0.8137], ["O", 0.9726, 0.3678, 0.8073], ["O", 0.622, 0.6697, 0.7186], ["O", 0.4826, 0.5035, 0.8769], ["N", 0.895, 0.4216, 0.4702], ["Zr", 0.1113, 0.9184, 0.6033], ["N", 0.2341, 0.9439, 0.6524], ["Zr", 0.3733, 0.1127, 0.5481], ["O", 0.7511, 0.8336, 0.8685], ["O", 0.4332, 0.9788, 0.5894], ["Zr", 0.8543, 0.3914, 0.538], ["O", 0.5888, 0.7534, 0.9546], ["Zr", 0.9456, 0.7536, 0.7184], ["Zr", 0.913, 0.2121, 0.6184], ["O", 0.2688, 0.2337, 0.5783], ["O", 0.0104, 0.0674, 0.5951], ["Zr", 0.4416, 0.3347, 0.6876], ["N", 0.227, 0.1681, 0.7858], ["O", 0.7319, 0.09, 0.8526], ["N", 0.0812, 0.6103, 0.471], ["Zr", 0.8621, 0.2425, 0.8337], ["Zr", 0.8674, 0.4797, 0.915], ["Zr", 0.1495, 0.172, 0.905], ["O", 0.5034, 0.7312, 0.6355], ["Zr", 0.5938, 0.8736, 0.6013], ["Zr", 0.3283, 0.3762, 0.5409], ["O", 0.7905, 0.5298, 0.6432], ["O", 0.7306, 0.9812, 0.9424], ["Zr", 0.6015, 0.1975, 0.7617], ["O", 0.4991, 0.2336, 0.6369], ["O", 0.8403, 0.5788, 0.7374], ["O", 0.5181, 0.0111, 0.8898], ["O", 0.6159, 0.8334, 0.7815], ["O", 0.7491, 0.58, 0.9544], ["Zr", 0.2337, 0.8459, 0.7067], ["O", 0.585, 0.5668, 0.8085], ["N", 0.7546, 0.2685, 0.5852], ["O", 0.5286, 0.5651, 0.4862], ["O", 0.9494, 0.5489, 0.5587], ["N", 0.38, 0.8622, 0.9652], ["Zr", 0.878, 0.6568, 0.6063], ["O", 0.8744, 0.8905, 0.4602], ["N", 0.7772, 0.351, 0.8778], ["Zr", 0.185, 0.7879, 0.8129], ["N", 0.3258, 0.4006, 0.7364], ["O", 0.6803, 0.0456, 0.7379], ["Zr", 0.3402, 0.8408, 0.543], ["Zr", 0.0812, 0.0596, 0.8006], ["O", 0.4122, 0.9731, 0.4957], ["O", 0.7222, 0.3008, 0.7966], ["Zr", 0.8582, 0.0222, 0.7191], ["O", 0.0585, 0.229, 0.9545], ["O", 0.0973, 0.4638, 0.7338], ["O", 0.9916, 0.2799, 0.5568], ["Zr", 0.3129, 0.3333, 0.7978], ["O", 0.5697, 0.9661, 0.6586], ["Zr", 0.1027, 0.1439, 0.5366], ["O", 0.6975, 0.4865, 0.5557], ["Zr", 0.6168, 0.3957, 0.8444], ["N", 0.212, 0.9832, 0.5541], ["O", 0.6179, 0.3543, 0.718], ["O", 0.2709, 0.7143, 0.5853], ["O", 0.1975, 0.4876, 0.5489], ["O", 0.2914, 0.4486, 0.6524], ["O", 0.8566, 0.7952, 0.7813], ["Zr", 0.6687, 0.1464, 0.5359], ["O", 0.7404, 0.7086, 0.492], ["O", 0.066, 0.6503, 0.8364], ["O", 0.2728, 0.7278, 0.873], ["Zr", 0.3848, 0.3826, 0.9122], ["Zr", 0.9849, 0.5301, 0.7852], ["Zr", 0.1693, 0.3505, 0.6842], ["Zr", 0.5854, 0.3573, 0.5958], ["O", 0.971, 0.7111, 0.6573], ["N", 0.6099, 0.164, 0.9754], ["O", 0.0242, 0.7691, 0.5759], ["O", 0.5208, 0.0611, 0.8012], ["O", 0.7788, 0.8566, 0.702], ["N", 0.2697, 0.5122, 0.9377], ["Zr", 0.5944, 0.8733, 0.7146], ["Zr", 0.1413, 0.6097, 0.9084], ["O", 0.7269, 0.7384, 0.5869], ["O", 0.6112, 0.0854, 0.4763], ["O", 0.2694, 0.2836, 0.8761], ["N", 0.238, 0.0251, 0.928], ["O", 0.8528, 0.1268, 0.6706], ["O", 0.0404, 0.8939, 0.8335], ["Zr", 0.6848, 0.5149, 0.6919], ["O", 0.012, 0.9211, 0.711], ["O", 0.5124, 0.779, 0.5482], ["O", 0.926, 0.1112, 0.7744], ["O", 0.2792, 0.2085, 0.6756], ["Zr", 0.6173, 0.9365, 0.8378], ["N", 0.3986, 0.934, 0.7188], ["Zr", 0.7585, 0.7777, 0.935], ["O", 0.6872, 0.9947, 0.5675], ["Zr", 0.3904, 0.0538, 0.6634], ["O", 0.7755, 0.2518, 0.4988], ["O", 0.4452, 0.4897, 0.5756], ["O", 0.8954, 0.6757, 0.9022], ["Zr", 0.2558, 0.5755, 0.7449], ["O", 0.2409, 0.7507, 0.5], ["O", 0.0849, 0.6915, 0.9613], ["Zr", 0.6289, 0.6416, 0.5324], ["Zr", 0.6388, 0.136, 0.9096], ["O", 0.5403, 0.2801, 0.8902], ["O", 0.8348, 0.5934, 0.8216], ["O", 0.2995, 0.6748, 0.6897], ["Zr", 0.3643, 0.9013, 0.8972], ["O", 0.3718, 0.3973, 0.4695], ["N", 0.5095, 0.2462, 0.547], ["O", 0.1909, 0.9308, 0.7658], ["O", 0.536, 0.4781, 0.6533], ["Zr", 0.4275, 0.641, 0.8369], ["Zr", 0.9106, 0.7617, 0.8441], ["Zr", 0.7124, 0.6726, 0.7786], ["O", 0.4977, 0.7974, 0.8585], ["N", 0.103, 0.6992, 0.7532], ["Zr", 0.3527, 0.0335, 0.7765], ["O", 0.4899, 0.308, 0.805], ["N", 0.4098, 0.3437, 0.9761], ["Zr", 0.3807, 0.6095, 0.6281], ["N", 0.2485, 0.2175, 0.5007], ["O", 0.0272, 0.1461, 0.8566], ["O", 0.022, 0.3213, 0.6503], ["N", 0.8833, 0.3915, 0.9748]]}, "structure_after_r2scan": {"lattice_angstrom": [[11.106, 0.0, 0.0], [0.0, 11.106, 0.0], [0.0, 0.0, 31.134]], "sites_fractional": [["Si", 0.9762, 0.9875, 0.4469], ["Ge", 0.2741, 0.2636, 0.4455], ["Si", 0.9972, 0.5024, 0.4438], ["Ge", 0.1943, 0.7033, 0.4486], ["Si", 0.4953, 0.9956, 0.4554], ["Ge", 0.7957, 0.2965, 0.4431], ["Si", 0.4759, 0.4835, 0.4475], ["Ge", 0.777, 0.7746, 0.4433], ["Si", 0.1232, 0.3736, 0.4027], ["Ge", 0.3888, 0.1209, 0.4033], ["Si", 0.1154, 0.8725, 0.4054], ["Ge", 0.366, 0.6219, 0.4041], ["Si", 0.6218, 0.3785, 0.4046], ["Ge", 0.8816, 0.1306, 0.4009], ["Si", 0.6132, 0.8739, 0.4065], ["Ge", 0.8824, 0.6285, 0.3983], ["Si", 0.0068, 0.2499, 0.3561], ["Ge", 0.2472, 0.9984, 0.3597], ["Si", 0.0052, 0.7533, 0.3555], ["Ge", 0.2448, 0.4972, 0.3564], ["Si", 0.5075, 0.2497, 0.3577], ["Ge", 0.7414, 0.0016, 0.3593], ["Si", 0.4986, 0.7481, 0.3592], ["Ge", 0.7443, 0.5028, 0.3572], ["Si", 0.1223, 0.125, 0.3121], ["Ge", 0.3778, 0.375, 0.3121], ["Si", 0.1223, 0.625, 0.3121], ["Ge", 0.3778, 0.875, 0.3121], ["Si", 0.6223, 0.125, 0.3121], ["Ge", 0.8778, 0.375, 0.3121], ["Si", 0.6223, 0.625, 0.3121], ["Ge", 0.8778, 0.875, 0.3121], ["Si", 0.0027, 0.0, 0.2675], ["Ge", 0.2472, 0.25, 0.2675], ["Si", 0.0027, 0.5, 0.2675], ["Ge", 0.2472, 0.75, 0.2675], ["Si", 0.5027, 0.0, 0.2675], ["Ge", 0.7472, 0.25, 0.2675], ["Si", 0.5027, 0.5, 0.2675], ["Ge", 0.7472, 0.75, 0.2675], ["Si", 0.1223, 0.375, 0.2229], ["Ge", 0.3778, 0.125, 0.2229], ["Si", 0.1223, 0.875, 0.2229], ["Ge", 0.3778, 0.625, 0.2229], ["Si", 0.6223, 0.375, 0.2229], ["Ge", 0.8778, 0.125, 0.2229], ["Si", 0.6223, 0.875, 0.2229], ["Ge", 0.8778, 0.625, 0.2229], ["Si", 0.0027, 0.25, 0.1784], ["Ge", 0.2472, 0.0, 0.1784], ["Si", 0.0027, 0.75, 0.1784], ["Ge", 0.2472, 0.5, 0.1784], ["Si", 0.5027, 0.25, 0.1784], ["Ge", 0.7472, 0.0, 0.1784], ["Si", 0.5027, 0.75, 0.1784], ["Ge", 0.7472, 0.5, 0.1784], ["Si", 0.1223, 0.125, 0.1338], ["Ge", 0.3778, 0.375, 0.1338], ["Si", 0.1223, 0.625, 0.1338], ["Ge", 0.3778, 0.875, 0.1338], ["Si", 0.6223, 0.125, 0.1338], ["Ge", 0.8778, 0.375, 0.1338], ["Si", 0.6223, 0.625, 0.1338], ["Ge", 0.8778, 0.875, 0.1338], ["Si", 0.0018, 0.004, 0.0859], ["Ge", 0.246, 0.2448, 0.0874], ["Si", 0.0095, 0.4974, 0.09], ["Ge", 0.2494, 0.7478, 0.0852], ["Si", 0.497, 0.0029, 0.0904], ["Ge", 0.7502, 0.2482, 0.0889], ["Si", 0.5023, 0.5058, 0.089], ["Ge", 0.7452, 0.7528, 0.088], ["Si", 0.1265, 0.375, 0.0421], ["Ge", 0.3741, 0.1166, 0.042], ["Si", 0.1241, 0.8798, 0.0401], ["Ge", 0.3906, 0.6278, 0.0382], ["Si", 0.6225, 0.3774, 0.0474], ["Ge", 0.8774, 0.1316, 0.0388], ["Si", 0.6114, 0.8829, 0.0448], ["Ge", 0.8885, 0.6273, 0.0483], ["Si", 0.9803, 0.285, 0.9967], ["Ge", 0.2696, 0.973, 0.9877], ["Si", 0.9985, 0.7522, 0.0001], ["Ge", 0.2909, 0.4628, 0.9972], ["Si", 0.505, 0.2488, 0.0054], ["Ge", 0.7057, 0.0348, 0.9991], ["Si", 0.488, 0.7828, 0.9935], ["Ge", 0.7723, 0.4881, 0.0059], ["O", 0.3341, 0.7005, 0.7849], ["Zr", 0.1198, 0.6189, 0.5429], ["O", 0.0317, 0.0599, 0.4878], ["O", 0.884, 0.8194, 0.9775], ["O", 0.4487, 0.1467, 0.7262], ["O", 0.2842, 0.9323, 0.8359], ["O", 0.0288, 0.4573, 0.9006], ["O", 0.276, 0.4963, 0.8143], ["O", 0.9599, 0.3498, 0.8105], ["O", 0.6092, 0.6333, 0.7234], ["O", 0.4706, 0.4918, 0.88], ["N", 0.8952, 0.4122, 0.4697], ["Zr", 0.1108, 0.9061, 0.6026], ["N", 0.2327, 0.9296, 0.6524], ["Zr", 0.3891, 0.0983, 0.5434], ["O", 0.7439, 0.819, 0.8693], ["O", 0.4406, 0.9705, 0.589], ["Zr", 0.8635, 0.3752, 0.5361], ["O", 0.5871, 0.747, 0.9571], ["Zr", 0.9339, 0.7264, 0.718], ["Zr", 0.9149, 0.1957, 0.618], ["O", 0.2806, 0.2137, 0.5762], ["O", 0.0139, 0.0553, 0.5939], ["Zr", 0.4354, 0.3166, 0.6896], ["N", 0.2242, 0.1512, 0.7874], ["O", 0.724, 0.0751, 0.8541], ["N", 0.0829, 0.5984, 0.4745], ["Zr", 0.8472, 0.2262, 0.8388], ["Zr", 0.8602, 0.47, 0.9165], ["Zr", 0.1376, 0.1603, 0.9064], ["O", 0.5101, 0.7278, 0.6495], ["Zr", 0.6023, 0.869, 0.6027], ["Zr", 0.3462, 0.3617, 0.5421], ["O", 0.7605, 0.4729, 0.6416], ["O", 0.7248, 0.9742, 0.9442], ["Zr", 0.5947, 0.1808, 0.7649], ["O", 0.5137, 0.2309, 0.6396], ["O", 0.8281, 0.548, 0.7411], ["O", 0.5103, 0.9965, 0.8905], ["O", 0.6063, 0.813, 0.7808], ["O", 0.7453, 0.5741, 0.9554], ["Zr", 0.2189, 0.8294, 0.7063], ["O", 0.5769, 0.5519, 0.8129], ["N", 0.761, 0.2601, 0.5842], ["O", 0.5312, 0.5494, 0.4893], ["O", 0.9607, 0.5243, 0.5608], ["N", 0.377, 0.8578, 0.9666], ["Zr", 0.8549, 0.6066, 0.6066], ["O", 0.8732, 0.8935, 0.4632], ["N", 0.7662, 0.3319, 0.8827], ["Zr", 0.1759, 0.7722, 0.8129], ["N", 0.3172, 0.3835, 0.7379], ["O", 0.7005, 0.0531, 0.7462], ["Zr", 0.343, 0.8259, 0.5458], ["Zr", 0.0764, 0.0436, 0.8029], ["O", 0.4018, 0.9438, 0.4928], ["O", 0.7107, 0.2872, 0.8012], ["Zr", 0.8481, 0.9975, 0.7158], ["O", 0.0518, 0.2205, 0.9565], ["O", 0.0909, 0.4444, 0.7374], ["O", 0.9977, 0.2655, 0.5571], ["Zr", 0.3035, 0.317, 0.7998], ["O", 0.5665, 0.9531, 0.6612], ["Zr", 0.1165, 0.1337, 0.5377], ["O", 0.7231, 0.4916, 0.5584], ["Zr", 0.6044, 0.3818, 0.8476], ["N", 0.2188, 0.9702, 0.5551], ["O", 0.6095, 0.3314, 0.7217], ["O", 0.2854, 0.697, 0.5891], ["O", 0.2141, 0.4726, 0.5523], ["O", 0.2844, 0.4402, 0.6537], ["O", 0.8552, 0.7672, 0.7808], ["Zr", 0.6745, 0.1415, 0.5387], ["O", 0.7371, 0.7098, 0.4936], ["O", 0.0575, 0.6337, 0.8364], ["O", 0.2629, 0.7142, 0.8742], ["Zr", 0.3729, 0.3714, 0.9148], ["Zr", 0.9749, 0.5091, 0.7882], ["Zr", 0.1657, 0.3374, 0.686], ["Zr", 0.5984, 0.355, 0.6018], ["O", 0.9327, 0.6477, 0.661], ["N", 0.6032, 0.1573, 0.9768], ["O", 0.0362, 0.7472, 0.5821], ["O", 0.5103, 0.0421, 0.8025], ["O", 0.7592, 0.8321, 0.7038], ["N", 0.2581, 0.5029, 0.9399], ["Zr", 0.565, 0.8192, 0.7072], ["Zr", 0.131, 0.6014, 0.9107], ["O", 0.7245, 0.7222, 0.5915], ["O", 0.5816, 0.0764, 0.486], ["O", 0.2568, 0.2724, 0.8784], ["N", 0.232, 0.0176, 0.9295], ["O", 0.8474, 0.0987, 0.6657], ["O", 0.0328, 0.8762, 0.835], ["Zr", 0.684, 0.4824, 0.6983], ["O", 0.005, 0.883, 0.7017], ["O", 0.5173, 0.7672, 0.5538], ["O", 0.9409, 0.0777, 0.7669], ["O", 0.2804, 0.1974, 0.6748], ["Zr", 0.6085, 0.9193, 0.8375], ["N", 0.3894, 0.9112, 0.7185], ["Zr", 0.7557, 0.7721, 0.9367], ["O", 0.6973, 0.9887, 0.5719], ["Zr", 0.3881, 0.0353, 0.6645], ["O", 0.7733, 0.24, 0.4974], ["O", 0.4621, 0.4805, 0.58], ["O", 0.8985, 0.6688, 0.9048], ["Zr", 0.2497, 0.5598, 0.7471], ["O", 0.2441, 0.7323, 0.504], ["O", 0.0834, 0.6853, 0.9646], ["Zr", 0.6311, 0.6333, 0.5334], ["Zr", 0.6294, 0.1233, 0.9112], ["O", 0.5273, 0.2669, 0.8931], ["O", 0.8247, 0.5766, 0.826], ["O", 0.2972, 0.6609, 0.692], ["Zr", 0.3559, 0.8918, 0.8985], ["O", 0.3758, 0.3892, 0.4696], ["N", 0.5169, 0.2416, 0.5512], ["O", 0.18, 0.9159, 0.7652], ["O", 0.5243, 0.4696, 0.6609], ["Zr", 0.4179, 0.6278, 0.8392], ["Zr", 0.9032, 0.7457, 0.8454], ["Zr", 0.7017, 0.6548, 0.7811], ["O", 0.4889, 0.7847, 0.8597], ["N", 0.0978, 0.6819, 0.7527], ["Zr", 0.346, 0.015, 0.776], ["O", 0.4789, 0.2946, 0.8084], ["N", 0.4026, 0.3385, 0.9784], ["Zr", 0.387, 0.5934, 0.6339], ["N", 0.2616, 0.2081, 0.5005], ["O", 0.0139, 0.1306, 0.8583], ["O", 0.0176, 0.3022, 0.6534], ["N", 0.8795, 0.3869, 0.9768]]}, "definitions": "The barrier for holes is the channel's valence edge less the insulator's, and that for electrons is the insulator's conduction edge less the channel's. By our own rule, the glass's valence edge passes over one filled level for every 20 anions, which in oxides usually puts it 0.2 to 0.7 eV under the highest, and with nitrogen can put it further. Its conduction edge passes over up to as many empty levels that are spread over fewer than ten atoms.", "run_times": ["r²SCAN and HSE06 on the channel's crystal in our DFT code (8 atoms): 40 s on 16 vCPUs (AMD EPYC).", "melt, quench and vibrations of the glass with PET-MAD, 6 runs (101 atoms): 2,112 to 2,162 s each on 4 vCPUs (AMD EPYC).", "r²SCAN relaxation of the glass in our DFT code, 6 runs (101 atoms): 88 to 740 s each on 16 vCPUs (AMD EPYC).", "levels of the glass in our DFT code, once with HSE06 and twice with dielectric-dependent PBE0, 6 runs (101 atoms): 194 to 850 s each on 16 vCPUs (AMD EPYC, Intel Xeon).", "melt and quench of the insulator on the channel with PET-MAD, 10 runs (221 atoms): 585 to 2,025 s each on 16 vCPUs (AMD EPYC, Intel Xeon).", "r²SCAN relaxation of the stack in our DFT code, 10 runs (221 atoms): 168 to 364 s each on 16 vCPUs (AMD EPYC)."]}